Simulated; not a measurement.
{"formula": "Sc4Ti2Ga3N3", "space_group": "C2/c", "property": "electric field gradients and quadrupole couplings", "method": {"name": "r²SCAN", "program": "dft", "known_error": "In our tests on 74 crystals, 83 quadrupole couplings of various elements lay typically 10% from the measured ones, and within 25% four times in five, though small ones can be far off."}, "notes": ["The gradients are for atoms at rest. Vzz is the tensor's principal value of largest size. A coupling is the size of eQVzz/h, for the isotope's tabulated quadrupole moment Q (Stone, IAEA, INDC(NDS)-0833, 2021). A site's number counts its element's sites in the structure's order."], "values": {"sites": {"Sc1": {"Vzz_1e21_V_per_m2": 1.06, "asymmetry": 0.34, "isotope": "45Sc", "quadrupole_coupling_size_MHz": 5.61, "highest_NQR_line_MHz": 1.19}, "Sc2": {"Vzz_1e21_V_per_m2": 1.03, "asymmetry": 0.34, "isotope": "45Sc", "quadrupole_coupling_size_MHz": 5.48, "highest_NQR_line_MHz": 1.16}, "Ti": {"Vzz_1e21_V_per_m2": 1.52, "asymmetry": 0.4, "isotope": "49Ti", "quadrupole_coupling_size_MHz": 9.08, "highest_NQR_line_MHz": 1.91}, "Ga1": {"Vzz_1e21_V_per_m2": -16.3, "asymmetry": 0.39, "Vzz_axis": "at 90° to its shortest bond (to Ga)", "isotope": "69Ga", "quadrupole_coupling_size_MHz": 67.2, "highest_NQR_line_MHz": 34.5}, "Ga2": {"Vzz_1e21_V_per_m2": -16.2, "asymmetry": 0.39, "Vzz_axis": "at 89° to its shortest bond (to Ga)", "isotope": "69Ga", "quadrupole_coupling_size_MHz": 66.9, "highest_NQR_line_MHz": 34.3}, "N1": {"Vzz_1e21_V_per_m2": 0.22, "asymmetry": 0.73, "isotope": "14N", "quadrupole_coupling_size_MHz": 0.111, "highest_NQR_line_MHz": 0.104}, "N2": {"Vzz_1e21_V_per_m2": 0.16, "asymmetry": 0.58, "isotope": "14N", "quadrupole_coupling_size_MHz": 0.08, "highest_NQR_line_MHz": 0.072}}}, "structure": {"cell": {"a": 9.481, "b": 5.481, "c": 13.915, "beta": 103.24}, "sites": [["Sc", "8f", 0.1142, 0.0797, 0.0923], ["Sc", "8f", 0.2172, 0.0856, 0.4078], ["Ti", "8f", 0.0589, 0.4147, 0.9223], ["Ga", "4e", 0, 0.867, 0.25], ["Ga", "8f", 0.1419, 0.4413, 0.2492], ["N", "4c", 0.25, 0.25, 0], ["N", "8f", 0.081, 0.2572, 0.5]], "relaxed_in": "r²SCAN", "starting_structure": "a calculated one from the Open Quantum Materials Database"}, "ground_state": {"method": "r²SCAN", "program": "dft", "energy_above_hull_meV_per_atom": 46, "magnetic_order": "none"}, "notes_on_the_results": {"notes": ["By Löwdin's projections, Ga1's p orbital along the axis of Vzz holds 1.12 electrons, and the two across it 0.67 each on average; Ga2's p orbital along the axis of Vzz holds 1.12 electrons, and the two across it 0.67 each on average. These counts move charge from anions to cations, so they compare only between sites with like neighbours, and to about 0.03 electron. In our tests such counts followed large changes of a gradient, but not always those of about 10%.", "At Sc1, Sc2, Ti, N1 and N2, a coarser mesh of k-points may change the gradient by up to a quarter, or by 0.04 × 10²¹ V/m² where it is small."]}, "run_times": {"this_property": ["r²SCAN single point with electric field gradients, 2 runs (24 atoms): 25 s (576 k-points) and 38 s (300 k-points) on 16 vCPUs.", "r²SCAN single point (24 atoms, 300 k-points): 22 s on 16 vCPUs (AMD EPYC).", "Together these used 23 vCPU-minutes."]}}